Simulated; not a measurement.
{"formula": "Ce2Co4GeP3", "space_group": "P-4m2", "property": "relaxed structure and formation energy", "method": {"name": "r²SCAN", "program": "dft", "known_error": "On magnetic metals in our tests, it missed measured formation enthalpies by 0.08 eV per atom and volumes by 2% on average. Its competing phases and elements may have used any of our builds. Put on one zero, their energies agreed within 0.13 meV per atom in nine of ten, but about one magnetic run in fifty ended in another state."}, "notes": ["A learned potential took the relaxation's first steps, and DFT finished it. No distortion of lower symmetry was looked for, except any that an order of spins or orbitals brings, so the crystal may be unstable against one.", "The hull is built from a list of measured and predicted phases of these elements, in the same method. Most of those were relaxed by a learned potential and then loosely by DFT, which in a few left the potential's cell as it was.", "In our tests the cohesive energies of 22 transition metals missed by 0.4 eV per atom on average, and a compound carries its elements' errors in proportion.", "The states at the Fermi level are averaged over about 0.1 eV.", "A label such as Co1 counts that element's sites, in the structure's order.", "Our list of phases has no other structure of this formula, so none was compared.", "r²SCAN leaves the 4f electron of trivalent Ce at the Fermi level, which can make an insulator a metal. A partly filled 4f shell has several states in r²SCAN, and a calculation can end in one that is up to 0.1 eV per atom above the lowest. r²SCAN puts the magnetic metals Cr, Fe and Co too low in energy beside many of their compounds, so one that has been made can seem unstable, most of all where that element is among its competing phases. In our tests, the formation energies of CoSb, Co₂P, Zr₂Co, HfCo₂, FeGe, FeSi and Cr₃Si lay about 0.1 to 0.2 eV per atom above measured ones, but those of Pt's alloys with Cr or Fe (CrPt₃, FePt, FePt₃ and Fe₃Pt) lay about as far below.", "r²SCAN can give a metal moments that are too large, or that the real one lacks, and can choose the wrong order.", "The moment on Ce is the spin alone, without the orbital moment, which opposes the spin and is usually larger."], "caution": "Some of these results are doubtful; see the notes after them.", "structure": {"cell": {"a": 3.989, "c": 9.147}, "sites": [["Ce", "2g", 0, 0.5, 0.2442], ["Co", "1a", 0, 0, 0], ["Co", "1b", 0.5, 0.5, 0], ["Co", "2g", 0, 0.5, 0.6242], ["Ge", "1c", 0.5, 0.5, 0.5], ["P", "1d", 0, 0, 0.5], ["P", "2g", 0, 0.5, 0.871]], "relaxed_in": "r²SCAN", "before_relaxation": {"source": "a calculated one from the Alexandria database", "space_group": "P-4m2", "cell": {"a": 3.977, "c": 9.279}, "sites": [["Ce", "2g", 0, 0.5, 0.245], ["Co", "1a", 0, 0, 0], ["Co", "1b", 0.5, 0.5, 0], ["Co", "2g", 0, 0.5, 0.6272], ["Ge", "1c", 0.5, 0.5, 0.5], ["P", "1d", 0, 0, 0.5], ["P", "2g", 0, 0.5, 0.8705]]}}, "values": {"formation_energy_eV_per_atom": -0.889, "energy_above_hull_meV_per_atom": 16, "cohesive_energy_eV_per_atom": 4.98, "band_gap_eV": 0.0, "states_at_fermi_level_per_eV_per_atom": 0.52, "unenhanced_sommerfeld_coefficient_mJ_per_K2_per_mol_of_atoms": 1.22, "density_g_per_cm3": 7.78, "volume_Å3_per_atom": 14.55, "magnetic_order": "ferromagnetic", "kind_of_order_is_decided_in_this_method": false, "net_moment_μB_per_formula_unit": 0.96, "dimensions_of_bonding": 3, "is_polar": false, "nearest_neighbours_Å": {"Co–P": 2.26, "Co–Ge": 2.3, "Ce–Co": 2.99}, "neighbours": {"Ce": "8 Co (4 at 2.99 and 4 at 3.07 Å), 6 P (4 at 3.01 and 2 at 3.07 Å) and 2 Ge at 3.07 Å [1 more P at 3.41 Å]", "Co1 and Co2": "4 P at 2.32 Å, 4 Co at 2.82 Å and 4 Ce at 2.99 Å [CoP₄ tetrahedron, angles 105 to 119°]", "Co3": "3 P (1 at 2.26 and 2 at 2.30 Å), 2 Ge at 2.30 Å and 4 Ce at 3.07 Å", "Ge": "4 Co at 2.30 Å, 4 P at 2.82 Å and 4 Ce at 3.07 Å", "P1": "4 Co at 2.30 Å, 4 Ge at 2.82 Å and 4 Ce at 3.07 Å", "P2": "5 Co (1 at 2.26 and 4 at 2.32 Å) and 4 Ce at 3.01 Å"}, "shortest_distances_of_other_pairs_Å": {"Ce–Ce": 3.99, "Ge–Ge": 3.99}, "lowest_mixture_of_other_formulas": [{"formula": "CeCo2P2", "space_group": "P4/nmm", "share_of_atoms": 0.75, "formation_energy_eV_per_atom": -1.027, "structure_is_by_analogy": true}, {"formula": "CeCo2Ge2", "space_group": "I4/mmm", "share_of_atoms": 0.25, "formation_energy_eV_per_atom": -0.538, "structure_is_from": "the Materials Project"}], "energy_above_that_mixture_meV_per_atom": 16}, "notes_on_the_results": {"notes": ["Another state ties with parallel spins, which are shown by convention.", "Through its 6 P, Ce shares faces with 2 Ce, edges with 2 Ce, 9 Co and 2 Ge, and corners with 8 Ce (Ce–P–Ce 125 to 139°), 10 Co and 4 Ge. Through their 4 P, Co1 and Co2 each share edges with 4 Ce and 4 Co, and corners with 8 Ce and 8 Co (Co–P–Co 119 to 121°). Through its 3 P, Co3 shares edges with 5 Ce and 2 Ge, and corners with 2 Ce, 10 Co (Co–P–Co 104 to 121°) and 4 Ge. Through its 4 P, Ge shares edges with 4 Ce, 4 Co and 4 Ge, and corners with 8 Ce, 8 Co and 4 Ge (Ge–P–Ge 180°).", "The formation energy is relative to fcc Ce, ferromagnetic fcc Co (lower in r²SCAN than its usual form), diamond Ge and black P (measured enthalpies usually start from red P or else from white P, which lies higher).", "The magnetic order is undecided, since the lowest states are too close to rank with confidence."]}, "run_times": {"relaxation_and_ground_state": ["The learned potential PET-OMat, first guess at the structure, which DFT may not use (10 atoms): 12 s on 4 vCPUs (AMD EPYC).", "r²SCAN single point, 2 runs (10 atoms, spin-polarised): 26 s (64 k-points) and 2.1 min (256 k-points, light settings) on 4 vCPUs (AMD EPYC).", "r²SCAN relaxation, 2 runs (spin-polarised): 13 s (10 atoms, 256 k-points, 6 steps) and 34 s (20 atoms, 128 k-points, 5 steps) on 16 vCPUs (AMD EPYC).", "r²SCAN single point, 7 runs (10 atoms): from 8 s (256 k-points, light settings) to 26 s (588 k-points, spin-polarised) on 4 vCPUs (AMD EPYC), summing to 1.8 min.", "r²SCAN single point, 11 runs (spin-polarised): from 11 s (20 atoms, 128 k-points, light settings) to 39 s (40 atoms, 64 k-points, light settings) on 16 vCPUs (AMD EPYC), summing to 3.8 min.", "r²SCAN single point with band energies (10 atoms, 784 k-points, bands at 160 k-points, spin-polarised): 20 s on 16 vCPUs (AMD EPYC).", "Together these used 97 vCPU-minutes."]}}